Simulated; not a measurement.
{"material": "amorphous TiO₂ on SiGe₃", "family": "amorphous insulators on silicon, germanium and other cubic channels", "design": {"channel": "SiGe3", "host": "Ti", "guest": null, "share": 0.3, "nitrogen": 0}, "what": "one periodic stack of amorphous TiO₂ and SiGe₃(001), with two interfaces", "formula": "Ti41Ge64O98Si24", "method": "A stack is periodic, with two abrupt interfaces on SiGe₃(001), and has no native oxide, interlayer, hydrogen or fixed charge. The insulator has just enough extra anions to take the electrons of the faces' cut bonds. The channel is an unstrained, ordered cell of eight atoms, and not a random alloy. The insulator was melted and quenched between the faces by the learned potential PET-MAD, with every mass set to 25 u, under restraints that keep the channel whole, its back bonds free of anions, the anions apart and the film unpolarised. Then r²SCAN relaxed it for up to about eight steps at one k-point, with the channel's inner planes held, and lined up the two sides by the potentials at their atoms. The insulator's edges are medians over 6 cells of the glass alone, which PET-MAD quenched and r²SCAN relaxed. They are from PBE0 with 1/ε∞ of exact exchange, in one snapshot of PET-MAD's zero-point and 300 K vibrations. The channel's edges are HSE06's at r²SCAN's lattice, with the valence edge raised as spin–orbit coupling raises r²SCAN's. The code is our DFT code, but for the channel's lattice and spin–orbit shift and the glass's ε∞, which are VASP's.", "check_against_measurements": {"summary": "This method failed its check, against internal photoemission from one group on 12 channels and photoemission from seven groups on silicon. Between channels, a change in the insulator's conduction edge over the channel's valence edge was 0.68 eV off (root mean square), where 0.5 was allowed and predicting no change gives 0.70. A change of insulator was 0.69 eV off for electrons, against 0.64, and 0.87 for holes, against 0.92. Without silica, both were about twice as far off as predicting no change. Against internal photoemission, the conduction edges of insulators other than silica lay 0.5 eV too low on silicon, on average, and 0.5 eV too high on germanium. Barriers for holes were 0.7 eV too high on average, and Al₂O₃'s and HfO₂'s on silicon 0.9 to 2.3 eV too high. Nine of the alloy channels weren't compared, SiGe among them. The channel's gap, which the barrier for electrons subtracts, is unchecked, as are the density, the permittivity and the bonds.", "properties": {}}, "caveats": ["The potential feels no long-range field, and it sets where the ions near the interface end up, and so the interface's dipole. Melting eight pairs again in r²SCAN moved their mean barriers by up to 0.7 eV, and the standard errors leave that out.", "A stack has a gap if r²SCAN gives it over 0.3 eV at its one k-point. The others are averaged in, and the mean is unsound if they are the majority.", "By our own rule, a cell is partly crystallised if its cations' strongest Bragg peak is over half a perfect crystal's. Glassy ones have 0.15 to 0.4 of it, and some lie between.", "The hybrid's gaps of these glasses can miss those of real films by about 2 eV either way. Silica's is 9.9 eV against a measured 8.9 (Afanas'ev and Stesmans, 2000)."], "this_stack": {"electron_barrier_ev": 0.495, "hole_barrier_ev": 3.349, "r2scan_gap_at_one_k_point_ev": 0.682}, "mean_of_all_stacks": {"electron_barrier_ev": 0.695, "hole_barrier_ev": 3.148, "percent_with_a_gap": 100.0}, "partly_crystallised": false, "strongest_bragg_peak_of_the_cations": 0.202, "mean_atom_of_the_channel_faces": {"bonds_to_insulator_anions": 2.0, "bonds_to_insulator_cations": 0.0, "bonds_along_the_face": 0.0, "share_with_under_four_bonds": 0.0}, "largest_force_left_ev_angstrom": 0.275, "quench_ps": 14.1, "structure_from_learned_potential": {"lattice_angstrom": [[11.229, 0.0, 0.0], [0.0, 11.229, 0.0], [0.0, 0.0, 31.744]], "sites_fractional": [["Ge", 0.022, 0.0085, 0.4392], ["Ge", 0.221, 0.2289, 0.4381], ["Ge", 0.9865, 0.4839, 0.4326], ["Ge", 0.262, 0.7783, 0.4374], ["Ge", 0.4785, 0.9873, 0.4391], ["Ge", 0.7776, 0.2752, 0.4422], ["Ge", 0.5191, 0.5114, 0.4407], ["Ge", 0.7259, 0.739, 0.441], ["Ge", 0.3699, 0.1266, 0.3957], ["Ge", 0.3684, 0.6194, 0.3997], ["Ge", 0.8726, 0.1204, 0.3992], ["Ge", 0.8708, 0.6306, 0.3961], ["Si", 0.1235, 0.3701, 0.3926], ["Si", 0.1286, 0.882, 0.3919], ["Si", 0.6294, 0.3727, 0.3975], ["Si", 0.6227, 0.8808, 0.3967], ["Si", 0.2521, 0.0023, 0.3514], ["Si", 0.248, 0.4983, 0.3542], ["Si", 0.748, 0.0003, 0.3548], ["Si", 0.7477, 0.5, 0.354], ["Ge", 0.9959, 0.245, 0.3528], ["Ge", 0.0015, 0.7522, 0.3535], ["Ge", 0.5023, 0.2513, 0.3547], ["Ge", 0.4977, 0.7483, 0.3551], ["Ge", 0.1264, 0.1236, 0.3095], ["Ge", 0.3736, 0.3764, 0.3095], ["Ge", 0.1264, 0.6236, 0.3095], ["Ge", 0.3736, 0.8764, 0.3095], ["Ge", 0.6264, 0.1236, 0.3095], ["Ge", 0.8736, 0.3764, 0.3095], ["Ge", 0.6264, 0.6236, 0.3095], ["Ge", 0.8736, 0.8764, 0.3095], ["Ge", 0.0014, 0.9986, 0.2643], ["Ge", 0.2486, 0.2514, 0.2643], ["Ge", 0.0014, 0.4986, 0.2643], ["Ge", 0.2486, 0.7514, 0.2643], ["Ge", 0.5014, 0.9986, 0.2643], ["Ge", 0.7486, 0.2514, 0.2643], ["Ge", 0.5014, 0.4986, 0.2643], ["Ge", 0.7486, 0.7514, 0.2643], ["Ge", 0.3736, 0.1236, 0.2201], ["Ge", 0.3736, 0.6236, 0.2201], ["Ge", 0.8736, 0.1236, 0.2201], ["Ge", 0.8736, 0.6236, 0.2201], ["Si", 0.1264, 0.3764, 0.2201], ["Si", 0.1264, 0.8764, 0.2201], ["Si", 0.6264, 0.3764, 0.2201], ["Si", 0.6264, 0.8764, 0.2201], ["Si", 0.2486, 0.9986, 0.1769], ["Si", 0.2486, 0.4986, 0.1769], ["Si", 0.7486, 0.9986, 0.1769], ["Si", 0.7486, 0.4986, 0.1769], ["Ge", 0.0014, 0.2514, 0.1769], ["Ge", 0.0014, 0.7514, 0.1769], ["Ge", 0.5014, 0.2514, 0.1769], ["Ge", 0.5014, 0.7514, 0.1769], ["Ge", 0.1264, 0.1236, 0.1327], ["Ge", 0.3736, 0.3764, 0.1327], ["Ge", 0.1264, 0.6236, 0.1327], ["Ge", 0.3736, 0.8764, 0.1327], ["Ge", 0.6264, 0.1236, 0.1327], ["Ge", 0.8736, 0.3764, 0.1327], ["Ge", 0.6264, 0.6236, 0.1327], ["Ge", 0.8736, 0.8764, 0.1327], ["Ge", 0.9983, 0.0024, 0.0875], ["Ge", 0.2501, 0.2466, 0.0881], ["Ge", 0.0001, 0.4978, 0.0865], ["Ge", 0.2485, 0.7525, 0.0852], ["Ge", 0.5002, 0.9991, 0.0865], ["Ge", 0.7467, 0.2534, 0.085], ["Ge", 0.4971, 0.5036, 0.0862], ["Ge", 0.752, 0.7459, 0.09], ["Ge", 0.3623, 0.1122, 0.0416], ["Ge", 0.3666, 0.6227, 0.0389], ["Ge", 0.8688, 0.1202, 0.0412], ["Ge", 0.8623, 0.6145, 0.0435], ["Si", 0.1299, 0.3742, 0.0452], ["Si", 0.1232, 0.8815, 0.0434], ["Si", 0.6227, 0.3836, 0.0414], ["Si", 0.6329, 0.8714, 0.0482], ["Si", 0.2132, 0.0187, 0.9949], ["Si", 0.2633, 0.4684, 0.9985], ["Si", 0.7715, 0.9614, 0.0029], ["Si", 0.7158, 0.5283, 0.9956], ["Ge", 0.0181, 0.236, 0.0017], ["Ge", 0.9777, 0.7622, 0.0061], ["Ge", 0.4708, 0.2685, 0.005], ["Ge", 0.5206, 0.7432, 0.0024], ["O", 0.6551, 0.8128, 0.7358], ["O", 0.9516, 0.2992, 0.8458], ["Ti", 0.8177, 0.3215, 0.9364], ["O", 0.1533, 0.2095, 0.7111], ["O", 0.3772, 0.4943, 0.8471], ["Ti", 0.546, 0.3063, 0.6625], ["O", 0.2874, 0.2958, 0.4822], ["O", 0.2037, 0.6322, 0.8018], ["O", 0.9736, 0.9196, 0.481], ["O", 0.7443, 0.7179, 0.5832], ["Ti", 0.4129, 0.5529, 0.534], ["Ti", 0.0035, 0.6648, 0.8452], ["Ti", 0.1809, 0.5453, 0.7087], ["O", 0.6492, 0.1907, 0.6491], ["O", 0.7743, 0.4723, 0.9535], ["Ti", 0.5264, 0.4334, 0.8402], ["O", 0.7277, 0.2351, 0.8968], ["Ti", 0.6966, 0.6829, 0.8463], ["O", 0.1924, 0.8886, 0.7916], ["Ti", 0.3176, 0.8073, 0.5332], ["O", 0.5469, 0.0183, 0.7079], ["Ti", 0.2486, 0.7571, 0.7662], ["O", 0.1276, 0.1306, 0.9852], ["Ti", 0.6227, 0.7608, 0.5428], ["Ti", 0.0132, 0.7935, 0.6957], ["Ti", 0.8446, 0.8629, 0.7774], ["O", 0.8723, 0.8691, 0.9868], ["Ti", 0.8084, 0.1674, 0.6391], ["O", 0.3623, 0.8914, 0.4568], ["O", 0.3908, 0.253, 0.6638], ["O", 0.9, 0.9093, 0.5703], ["O", 0.2584, 0.7282, 0.93], ["O", 0.6029, 0.1749, 0.5617], ["Ti", 0.2434, 0.0587, 0.5716], ["O", 0.886, 0.3829, 0.4563], ["O", 0.9842, 0.5108, 0.8037], ["O", 0.3667, 0.3755, 0.9856], ["O", 0.7162, 0.7541, 0.4956], ["Ti", 0.1376, 0.4648, 0.6103], ["O", 0.1415, 0.4613, 0.5529], ["O", 0.9126, 0.2189, 0.7573], ["O", 0.725, 0.3709, 0.7933], ["O", 0.7425, 0.2301, 0.4933], ["Ti", 0.5161, 0.7279, 0.7575], ["O", 0.5092, 0.2044, 0.9557], ["O", 0.8709, 0.7347, 0.7223], ["Ti", 0.4492, 0.0207, 0.7541], ["Ti", 0.6453, 0.4543, 0.7516], ["Ti", 0.0172, 0.8597, 0.5337], ["O", 0.8392, 0.193, 0.5846], ["O", 0.7656, 0.9887, 0.6431], ["O", 0.9706, 0.2921, 0.9519], ["O", 0.1679, 0.3148, 0.6264], ["O", 0.5866, 0.6028, 0.7212], ["Ti", 0.7298, 0.2627, 0.5492], ["Ti", 0.1354, 0.633, 0.9256], ["O", 0.638, 0.5324, 0.8609], ["Ti", 0.0653, 0.4099, 0.8385], ["O", 0.0331, 0.7049, 0.5409], ["Ti", 0.8182, 0.8431, 0.6125], ["O", 0.5246, 0.4939, 0.4948], ["O", 0.8567, 0.6673, 0.8653], ["O", 0.2462, 0.9594, 0.9506], ["O", 0.2189, 0.5428, 0.6555], ["Ti", 0.6822, 0.9393, 0.6934], ["O", 0.2021, 0.7624, 0.4888], ["O", 0.0231, 0.6932, 0.9593], ["O", 0.3658, 0.6361, 0.7515], ["O", 0.5733, 0.4361, 0.6305], ["O", 0.1627, 0.9234, 0.5496], ["O", 0.7478, 0.1318, 0.8189], ["O", 0.6259, 0.623, 0.4276], ["O", 0.1591, 0.7203, 0.7172], ["O", 0.3802, 0.9469, 0.5598], ["O", 0.1605, 0.1874, 0.5525], ["O", 0.7657, 0.5752, 0.6494], ["O", 0.5267, 0.2698, 0.8462], ["O", 0.5981, 0.3468, 0.7155], ["O", 0.6211, 0.7736, 0.8867], ["O", 0.7428, 0.2377, 0.9753], ["Ti", 0.602, 0.129, 0.8426], ["O", 0.0757, 0.5275, 0.8784], ["O", 0.1379, 0.9877, 0.8707], ["Ti", 0.2377, 0.2065, 0.6599], ["O", 0.6979, 0.0052, 0.9623], ["O", 0.756, 0.6121, 0.7889], ["O", 0.2578, 0.4251, 0.7397], ["O", 0.989, 0.4965, 0.6247], ["O", 0.0604, 0.554, 0.4733], ["O", 0.1415, 0.1462, 0.7938], ["O", 0.9641, 0.7369, 0.7916], ["Ti", 0.2296, 0.874, 0.9012], ["O", 0.6128, 0.9155, 0.5587], ["Ti", 0.8368, 0.258, 0.8052], ["O", 0.3977, 0.8586, 0.7539], ["O", 0.6874, 0.7933, 0.6597], ["Ti", 0.669, 0.5342, 0.599], ["O", 0.2035, 0.3711, 0.8102], ["O", 0.9513, 0.983, 0.7934], ["O", 0.0969, 0.7582, 0.8773], ["Ti", 0.317, 0.5091, 0.7937], ["O", 0.9341, 0.1228, 0.6754], ["O", 0.3713, 0.4174, 0.5619], ["Ti", 0.5198, 0.8808, 0.9055], ["O", 0.0373, 0.9358, 0.7142], ["O", 0.1218, 0.1195, 0.4588], ["O", 0.4975, 0.4594, 0.7833], ["O", 0.8394, 0.3267, 0.6601], ["O", 0.2821, 0.6745, 0.5613], ["O", 0.5287, 0.0466, 0.4872], ["O", 0.1919, 0.5063, 0.9572], ["Ti", 0.8877, 0.4695, 0.6693], ["Ti", 0.7179, 0.6733, 0.6974], ["Ti", 0.947, 0.0806, 0.7275], ["Ti", 0.6469, 0.1446, 0.9377], ["O", 0.3765, 0.8815, 0.878], ["O", 0.4636, 0.7483, 0.5177], ["O", 0.6241, 0.6331, 0.9825], ["O", 0.5494, 0.7081, 0.8089], ["O", 0.7269, 0.4222, 0.5641], ["O", 0.2327, 0.0706, 0.629], ["O", 0.9506, 0.7932, 0.644], ["O", 0.7523, 0.8413, 0.8184], ["O", 0.2973, 0.5515, 0.494], ["O", 0.7967, 0.5098, 0.7222], ["Ti", 0.5157, 0.0462, 0.5438], ["O", 0.3562, 0.1548, 0.7536], ["O", 0.5796, 0.0388, 0.8919], ["O", 0.5525, 0.6132, 0.5703], ["O", 0.8038, 0.988, 0.7307], ["O", 0.0196, 0.5229, 0.7109], ["O", 0.4891, 0.8363, 0.9589], ["Ti", 0.1501, 0.5979, 0.5175], ["Ti", 0.8936, 0.5938, 0.7638], ["Ti", 0.1027, 0.0024, 0.8165], ["O", 0.5271, 0.0398, 0.802], ["Ti", 0.2807, 0.2933, 0.539], ["Ti", 0.2254, 0.248, 0.7606], ["O", 0.3753, 0.1618, 0.5531]]}, "structure_after_r2scan": {"lattice_angstrom": [[11.229, 0.0, 0.0], [0.0, 11.229, 0.0], [0.0, 0.0, 31.744]], "sites_fractional": [["Ge", 0.0249, 0.0158, 0.4377], ["Ge", 0.2203, 0.2346, 0.4393], ["Ge", 0.9852, 0.4861, 0.4319], ["Ge", 0.263, 0.7844, 0.4392], ["Ge", 0.4781, 0.9884, 0.4398], ["Ge", 0.7778, 0.282, 0.441], ["Ge", 0.519, 0.5103, 0.4417], ["Ge", 0.7237, 0.741, 0.4409], ["Ge", 0.3698, 0.1295, 0.3975], ["Ge", 0.3676, 0.6219, 0.4021], ["Ge", 0.8713, 0.1238, 0.3997], ["Ge", 0.8719, 0.6358, 0.3966], ["Si", 0.1235, 0.3729, 0.3931], ["Si", 0.1309, 0.8852, 0.3925], ["Si", 0.6279, 0.3758, 0.3975], ["Si", 0.621, 0.8815, 0.3975], ["Si", 0.2542, 0.0045, 0.3515], ["Si", 0.2498, 0.4998, 0.3542], ["Si", 0.7482, 0.0003, 0.3548], ["Si", 0.7487, 0.5027, 0.3541], ["Ge", 0.9971, 0.2461, 0.3527], ["Ge", 0.0038, 0.7545, 0.3531], ["Ge", 0.503, 0.2517, 0.3543], ["Ge", 0.4972, 0.7484, 0.3554], ["Ge", 0.1264, 0.1236, 0.3095], ["Ge", 0.3736, 0.3764, 0.3095], ["Ge", 0.1264, 0.6236, 0.3095], ["Ge", 0.3736, 0.8764, 0.3095], ["Ge", 0.6264, 0.1236, 0.3095], ["Ge", 0.8736, 0.3764, 0.3095], ["Ge", 0.6264, 0.6236, 0.3095], ["Ge", 0.8736, 0.8764, 0.3095], ["Ge", 0.0014, 0.9986, 0.2643], ["Ge", 0.2486, 0.2514, 0.2643], ["Ge", 0.0014, 0.4986, 0.2643], ["Ge", 0.2486, 0.7514, 0.2643], ["Ge", 0.5014, 0.9986, 0.2643], ["Ge", 0.7486, 0.2514, 0.2643], ["Ge", 0.5014, 0.4986, 0.2643], ["Ge", 0.7486, 0.7514, 0.2643], ["Ge", 0.3736, 0.1236, 0.2201], ["Ge", 0.3736, 0.6236, 0.2201], ["Ge", 0.8736, 0.1236, 0.2201], ["Ge", 0.8736, 0.6236, 0.2201], ["Si", 0.1264, 0.3764, 0.2201], ["Si", 0.1264, 0.8764, 0.2201], ["Si", 0.6264, 0.3764, 0.2201], ["Si", 0.6264, 0.8764, 0.2201], ["Si", 0.2486, 0.9986, 0.1769], ["Si", 0.2486, 0.4986, 0.1769], ["Si", 0.7486, 0.9986, 0.1769], ["Si", 0.7486, 0.4986, 0.1769], ["Ge", 0.0014, 0.2514, 0.1769], ["Ge", 0.0014, 0.7514, 0.1769], ["Ge", 0.5014, 0.2514, 0.1769], ["Ge", 0.5014, 0.7514, 0.1769], ["Ge", 0.1264, 0.1236, 0.1327], ["Ge", 0.3736, 0.3764, 0.1327], ["Ge", 0.1264, 0.6236, 0.1327], ["Ge", 0.3736, 0.8764, 0.1327], ["Ge", 0.6264, 0.1236, 0.1327], ["Ge", 0.8736, 0.3764, 0.1327], ["Ge", 0.6264, 0.6236, 0.1327], ["Ge", 0.8736, 0.8764, 0.1327], ["Ge", 0.0009, 0.9999, 0.0876], ["Ge", 0.2519, 0.2453, 0.0886], ["Ge", 0.0025, 0.4957, 0.0872], ["Ge", 0.2506, 0.7507, 0.0858], ["Ge", 0.5021, 0.9974, 0.0874], ["Ge", 0.7493, 0.2508, 0.086], ["Ge", 0.4992, 0.5022, 0.0864], ["Ge", 0.7546, 0.7435, 0.0901], ["Ge", 0.3683, 0.1136, 0.0422], ["Ge", 0.3701, 0.6233, 0.0387], ["Ge", 0.8711, 0.119, 0.0413], ["Ge", 0.8697, 0.6143, 0.0431], ["Si", 0.132, 0.3723, 0.0454], ["Si", 0.1281, 0.8797, 0.0431], ["Si", 0.6268, 0.3803, 0.0424], ["Si", 0.6343, 0.8698, 0.0486], ["Si", 0.223, 0.0179, 0.9969], ["Si", 0.2675, 0.4678, 0.0001], ["Si", 0.7732, 0.9594, 0.0042], ["Si", 0.7228, 0.5229, 0.9982], ["Ge", 0.0251, 0.2304, 0.0029], ["Ge", 0.983, 0.7632, 0.0055], ["Ge", 0.4754, 0.2692, 0.0056], ["Ge", 0.5288, 0.7385, 0.0026], ["O", 0.6839, 0.8188, 0.7311], ["O", 0.9907, 0.3037, 0.8399], ["Ti", 0.8253, 0.3184, 0.9379], ["O", 0.1814, 0.2083, 0.7101], ["O", 0.4162, 0.5065, 0.8435], ["Ti", 0.5785, 0.326, 0.6614], ["O", 0.279, 0.3073, 0.4844], ["O", 0.247, 0.6439, 0.7987], ["O", 0.9785, 0.9233, 0.4793], ["O", 0.7566, 0.738, 0.5823], ["Ti", 0.419, 0.5672, 0.5345], ["Ti", 0.0411, 0.673, 0.8425], ["Ti", 0.2326, 0.5643, 0.7079], ["O", 0.69, 0.2224, 0.6447], ["O", 0.7815, 0.4674, 0.9558], ["Ti", 0.5645, 0.4453, 0.8367], ["O", 0.7386, 0.23, 0.8973], ["Ti", 0.7336, 0.6952, 0.8403], ["O", 0.2331, 0.9003, 0.7918], ["Ti", 0.3119, 0.8128, 0.5366], ["O", 0.5957, 0.0394, 0.7112], ["Ti", 0.2874, 0.7729, 0.7637], ["O", 0.1304, 0.1226, 0.9851], ["Ti", 0.6289, 0.7747, 0.5438], ["Ti", 0.0514, 0.8093, 0.6919], ["Ti", 0.9, 0.8817, 0.7761], ["O", 0.8747, 0.8689, 0.9875], ["Ti", 0.8447, 0.1872, 0.6328], ["O", 0.368, 0.89, 0.4608], ["O", 0.4236, 0.2648, 0.6635], ["O", 0.9103, 0.9266, 0.5666], ["O", 0.2734, 0.7314, 0.9362], ["O", 0.6042, 0.1877, 0.5626], ["Ti", 0.247, 0.0722, 0.5709], ["O", 0.8884, 0.385, 0.4573], ["O", 0.0287, 0.5195, 0.8004], ["O", 0.3706, 0.3754, 0.9863], ["O", 0.7134, 0.7738, 0.4953], ["Ti", 0.2017, 0.494, 0.6054], ["O", 0.1441, 0.4629, 0.5509], ["O", 0.9525, 0.2171, 0.7509], ["O", 0.7741, 0.373, 0.7878], ["O", 0.7362, 0.2389, 0.4923], ["Ti", 0.5522, 0.7325, 0.7513], ["O", 0.5158, 0.2046, 0.9561], ["O", 0.9135, 0.7473, 0.7191], ["Ti", 0.4905, 0.0309, 0.7543], ["Ti", 0.6936, 0.4654, 0.7489], ["Ti", 0.0247, 0.8671, 0.5311], ["O", 0.8526, 0.2013, 0.5776], ["O", 0.7966, 0.0089, 0.6418], ["O", 0.9766, 0.2874, 0.9531], ["O", 0.2062, 0.3396, 0.6251], ["O", 0.6283, 0.6082, 0.717], ["Ti", 0.7314, 0.2731, 0.5474], ["Ti", 0.1498, 0.6387, 0.927], ["O", 0.6794, 0.5417, 0.8556], ["Ti", 0.1028, 0.4172, 0.8362], ["O", 0.0294, 0.7114, 0.5403], ["Ti", 0.8434, 0.8594, 0.6115], ["O", 0.5152, 0.4886, 0.4967], ["O", 0.8937, 0.6771, 0.8606], ["O", 0.2733, 0.9626, 0.9537], ["O", 0.2777, 0.5578, 0.6564], ["Ti", 0.7291, 0.955, 0.6948], ["O", 0.2012, 0.771, 0.4914], ["O", 0.0303, 0.6997, 0.9572], ["O", 0.3962, 0.6416, 0.7446], ["O", 0.6014, 0.4621, 0.6333], ["O", 0.166, 0.9313, 0.5522], ["O", 0.7857, 0.1384, 0.8189], ["O", 0.6391, 0.6104, 0.436], ["O", 0.1988, 0.7407, 0.7147], ["O", 0.3802, 0.9599, 0.5581], ["O", 0.1567, 0.1985, 0.5542], ["O", 0.8094, 0.5918, 0.6444], ["O", 0.5637, 0.281, 0.8425], ["O", 0.6386, 0.3572, 0.7137], ["O", 0.6577, 0.782, 0.8815], ["O", 0.7497, 0.2333, 0.9763], ["Ti", 0.6402, 0.1414, 0.844], ["O", 0.1064, 0.5346, 0.8765], ["O", 0.1823, 0.9962, 0.8732], ["Ti", 0.2695, 0.2264, 0.6575], ["O", 0.6972, 0.0009, 0.9633], ["O", 0.7985, 0.612, 0.7827], ["O", 0.295, 0.4301, 0.7383], ["O", 0.0547, 0.5346, 0.6251], ["O", 0.063, 0.5576, 0.4723], ["O", 0.18, 0.1583, 0.7942], ["O", 0.0079, 0.7433, 0.788], ["Ti", 0.2612, 0.8737, 0.9045], ["O", 0.6091, 0.9289, 0.5586], ["Ti", 0.8785, 0.2555, 0.7997], ["O", 0.4359, 0.8676, 0.7511], ["O", 0.7342, 0.8091, 0.659], ["Ti", 0.695, 0.5522, 0.5975], ["O", 0.244, 0.3807, 0.8092], ["O", 0.9939, 0.9874, 0.8043], ["O", 0.131, 0.7651, 0.8769], ["Ti", 0.3569, 0.5189, 0.7899], ["O", 0.9822, 0.1352, 0.6648], ["O", 0.3577, 0.442, 0.5692], ["Ti", 0.5517, 0.8794, 0.9047], ["O", 0.0775, 0.9496, 0.7148], ["O", 0.1238, 0.1233, 0.4603], ["O", 0.5417, 0.4706, 0.7801], ["O", 0.8974, 0.3465, 0.6502], ["O", 0.2709, 0.6805, 0.5667], ["O", 0.528, 0.0579, 0.4868], ["O", 0.197, 0.5097, 0.9588], ["Ti", 0.9388, 0.4911, 0.6624], ["Ti", 0.7605, 0.6835, 0.6951], ["Ti", 0.0269, 0.1125, 0.7155], ["Ti", 0.6523, 0.1421, 0.9387], ["O", 0.4061, 0.8721, 0.8795], ["O", 0.4584, 0.7471, 0.5231], ["O", 0.629, 0.6247, 0.9845], ["O", 0.5877, 0.712, 0.8028], ["O", 0.7404, 0.4334, 0.5635], ["O", 0.2528, 0.0899, 0.6284], ["O", 0.9865, 0.8191, 0.6411], ["O", 0.7907, 0.8434, 0.8106], ["O", 0.3003, 0.5675, 0.4964], ["O", 0.8432, 0.5206, 0.7162], ["Ti", 0.5155, 0.0598, 0.5429], ["O", 0.3931, 0.1659, 0.7533], ["O", 0.597, 0.0433, 0.8903], ["O", 0.5706, 0.6222, 0.5699], ["O", 0.8528, 0.9913, 0.7292], ["O", 0.0668, 0.5435, 0.7097], ["O", 0.5129, 0.824, 0.9557], ["Ti", 0.1448, 0.6027, 0.5173], ["Ti", 0.9419, 0.6016, 0.7588], ["Ti", 0.1474, 0.0132, 0.8196], ["O", 0.5633, 0.0501, 0.8026], ["Ti", 0.2708, 0.31, 0.5409], ["Ti", 0.2635, 0.2566, 0.7608], ["O", 0.3731, 0.1794, 0.5529]]}, "definitions": "The barrier for holes is the channel's valence edge less the insulator's, and that for electrons is the insulator's conduction edge less the channel's. By our own rule, the glass's valence edge passes over one filled level for every 20 anions, which in oxides usually puts it 0.2 to 0.7 eV under the highest, and with nitrogen can put it further. Its conduction edge passes over up to as many empty levels that are spread over fewer than ten atoms.", "run_times": ["r²SCAN and HSE06 on the channel's crystal in our DFT code (8 atoms): 227 s on 16 vCPUs (AMD EPYC).", "melt, quench and vibrations of the glass with PET-MAD, 6 runs (105 atoms): 1,273 to 3,228 s each on 4 vCPUs (AMD EPYC, Intel Xeon).", "r²SCAN relaxation of the glass in our DFT code, 6 runs (105 atoms): 143 to 1,404 s each on 16 vCPUs (AMD EPYC, Intel Xeon).", "levels of the glass in our DFT code, once with HSE06 and twice with dielectric-dependent PBE0, 6 runs (105 atoms): 282 to 732 s each on 16 vCPUs (AMD EPYC).", "melt and quench of the insulator on the channel with PET-MAD, 10 runs (227 atoms): 776 to 1,218 s each on 16 vCPUs (AMD EPYC, Intel Xeon).", "r²SCAN relaxation of the stack in our DFT code, 10 runs (227 atoms): 209 to 519 s each on 16 vCPUs (AMD EPYC, Intel Xeon)."]}